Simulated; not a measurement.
{"property": "hyperfine couplings of a paramagnetic defect, as ESR and ENDOR would see them", "host": "polar orthorhombic HfO₂", "formula": "HfO2", "defect": "Y on a site of Hf next to an interstitial H", "symbol": "Y_Hf–H_i", "charge": 1, "spin_S": "1/2", "method": "Every coupling is calculated by DFT, and not measured, in the plane-wave PAW program VASP 6.6.1 (a patched build), with the tensors as in Szász, Hornos, Marsman and Gali (Phys. Rev. B 88, 075202). Each is under its method's name: the screened hybrid HSE06; DD-PBE0, an unscreened hybrid with a share of 1/ε∞ = 0.212 of exact exchange (with ε∞ from r²SCAN in our DFT code); the meta-GGA r²SCAN; or the GGA PBEsol. With less exact exchange a trapped carrier tends to spread further. The cell has 144 sites, on r²SCAN's lattice from our DFT code, with the Γ point alone, a cutoff of 400 eV and the PAW files H, Hf_sv, O and Y_sv. The starting structure and the spin came from an earlier search over sites, shapes and spins, in r²SCAN and HSE06 in our DFT code. HSE06 relaxed it at that spin, aiming at forces under 0.05 eV/Å. Each method was then made self-consistent at that one structure and spin, from HSE06's orbitals. The contact term includes VASP's perturbative term for the core's polarisation at O, which VASP finds with a GGA's potential in every method. It leaves out the frozen core's polarisation at Hf and Y. No quadrupole coupling is given for Hf, as the field gradient there depends too much on the PAW file or on spin–orbit coupling. The calculation is scalar-relativistic, with no spin–orbit coupling, and so has no g shift and no orbital term. It has no vibrations either. Nuclear spins, moments and abundances are from EasySpin's table, after Stone (IAEA INDC(NDS)-0658 and 0650).", "lab_check": "For nuclei other than transition-metal guests' own, the method passed its check against 73 measured couplings of 45 centres: HSE06's median error in a coupling's size was 7%, with 65 within 30%. DD-PBE0's was 7%, r²SCAN's 10% and PBEsol's 19%. HSE06's median error in 16 measured quadrupole couplings' sizes was 8%, and 58 of 71 centres had the point group of their source's model. Signs weren't checked, and many of the measured values were read from abstracts or from others' tables. Another 8 measured centres have no finished calculation.", "known_error": "In tests in HSE06 on a few centres, the largest coupling of the atom with the most spin changed by up to 7% in a cell twice as large (5 centres, in SiC, AlN, Si₃N₄ and HfO₂), by up to 3% with a higher cutoff and finer grids (9 centres), and by under 1% when relaxed further (10). In the first two of those tests, weaker couplings changed by up to 11% and 6%. All of those were at the Γ point. For five more centres in smaller cells of InGaZnO₄, In₂O₃ and ZnO, three of them at a mean-value point, the higher cutoff and finer grids changed none by over 4%. In narrower gaps the spin reaches further, and the errors are larger: for Se⁺ in Si, in PBEsol, 512 sites on a mesh changed the nearest Si's coupling by about 20%, and a weaker one by over a factor of two. Each PAW file was tested on a few small radicals or free ions, against all-electron X2C in PySCF in the same functional, with the coupling's operator by our own code. Each isotope below has VASP's error in a for the worst test with s-like spin, and for the worst with pure p or d spin, whose a comes from polarisation alone, where there was such a test. Those errors are percentages of the all-electron HSE06 value, and a positive one lies on the side away from zero. With p or d spin, much of r²SCAN's and PBEsol's difference from HSE06 in a is this error in the core's treatment, so b and the atoms' spins compare the functionals more fairly. The field gradients weren't tested in that way. Quadrupole couplings of B, Zn, Ga, Ge and In may be somewhat off. Searching 61 defects again, with three times the random moves, found a lower state at 7 of their 183 stable charges (4%).", "definitions": "Couplings are for H = S·A·I, with the state's whole spin S, and include the sign of the isotope's magnetic moment. The isotropic part a is the contact term. The axial part b is half of the dipolar principal value of largest size, so an axial tensor has a + 2b along its axis and a − b across it. At g = 2, 28.0 MHz splits a line by 1 mT. Vzz is the electric field gradient's principal value of largest size, and η is |Vxx − Vyy|/|Vzz|. In the methods other than HSE06, b and Vzz are from the principal values whose axes lie nearest to HSE06's. An atom's spin is the net spin, in electrons, of all the space that is nearer to it than to any other atom, so a vacancy's is shared among its neighbours. The parts by angular momentum are those within its PAW sphere, which misses much of a diffuse orbital and can take in some of a neighbour's. Places are in Å from the defect's middle. They and the axes are in the Cartesian frame of the primitive cell below. A small v is a vacancy.", "notes": ["In the search for starts this host's cell held electrons even around isovalent Zr, so a weakly held electron may be partly the host's own."], "structure_in_HSE06": {"in_words": "One H lies between the sites, with 1 O at 0.97 Å. One Y lies on a 7-fold site of Hf, with 8 O at 2.14 to 3.06 Å and 1 H at 2.75 Å. Those two atoms are 2.75 Å apart.", "atoms_as_element_x_y_z_spin": ["H 1.35 0.24 -0.14 0.00", "Y -1.35 -0.24 0.14 0.00", "O 0.64 0.78 -0.54 0.00", "O 2.43 -1.14 -1.08 0.00", "O -2.12 1.60 -0.62 0.00", "O -2.69 -1.27 1.50 0.00", "O 3.12 1.52 -0.49 0.01", "O -0.12 -1.63 -1.17 0.00", "O -2.90 -1.29 -1.14 0.00", "O 0.02 -1.58 1.48 0.00", "O -0.53 0.92 2.07 0.64", "Hf 1.05 -0.29 -2.48 0.00", "Hf 1.41 2.64 0.17 0.00", "O 1.77 1.44 1.95 0.29", "O 2.62 -1.19 1.43 0.00", "Hf 4.04 -0.20 0.17 0.00", "Hf 1.37 -2.58 0.17 0.00"]}, "spin_on_all_atoms_by_element": {"HSE06": {"H": 0.0, "Hf": -0.04, "O": 1.04, "Y": 0.0}, "DD-PBE0": {"H": 0.0, "Hf": -0.03, "O": 1.04, "Y": 0.0}, "r²SCAN": {"H": 0.0, "Hf": -0.04, "O": 1.04, "Y": 0.0}, "PBEsol": {"H": 0.0, "Hf": -0.03, "O": 1.03, "Y": 0.0}}, "isotopes": {"¹H": {"I": "1/2", "γ/2π_MHz/T": 42.577, "natural_abundance_percent": 99.9885, "tests_on_radicals": {"with s-like spin": {"all_electron_a_in_HSE06_MHz": 1440, "VASP's_error_percent": {"HSE06": 0, "r²SCAN": 1, "PBEsol": 0}}}}, "⁸⁹Y": {"I": "1/2", "γ/2π_MHz/T": -2.095, "natural_abundance_percent": 100.0, "tests_on_radicals": {"with pure d spin": "none", "with s-like spin": {"all_electron_a_in_HSE06_MHz": -782, "VASP's_error_percent": {"HSE06": 3, "r²SCAN": 4, "PBEsol": 3}}, "VASP's_error_in_b_in_HSE06_percent": 8}}, "¹⁷O": {"I": "5/2", "γ/2π_MHz/T": -5.774, "Q_barn": -0.0256, "natural_abundance_percent": 0.038, "tests_on_radicals": {"with s-like spin": {"all_electron_a_in_HSE06_MHz": -275, "VASP's_error_percent": {"HSE06": 3, "r²SCAN": 15, "PBEsol": 6}}, "with pure p spin": {"all_electron_a_in_HSE06_MHz": -58.8, "VASP's_error_percent": {"HSE06": 5, "r²SCAN": 69, "PBEsol": 19}}, "VASP's_error_in_b_in_HSE06_percent": 2}}, "¹⁷⁷Hf": {"I": "7/2", "γ/2π_MHz/T": 1.728, "Q_barn": 3.37, "natural_abundance_percent": 18.6, "tests_on_radicals": {"with pure d spin": "none", "with s-like spin": {"all_electron_a_in_HSE06_MHz": 511, "VASP's_error_percent": {"HSE06": 10, "r²SCAN": 10, "PBEsol": 12}}, "VASP's_error_in_b_in_HSE06_percent": -7}}}, "about_the_shells": "No symmetry was imposed on the runs. The approximate point group has those of the crystal's operations that keep the nearby atoms within 0.07 Å (0.2 Å in a flexible network, if its bonds match), and the main spins and their couplings within 15%, in HSE06 or on a mesh if one was run. Spins and tensors are averaged over it, since the supercell and its k-point often have less symmetry than the defect. Where they split like nuclei by more than that, the group found is too low. A shell is the nuclei of one element that lie about as far from the defect's middle and whose principal values match within about 5% of the largest, by symmetry or by chance. Its values are their mean, and its place, neighbours and axis are those of one of them. Only the defect's own atoms, those with the most spin and the most strongly coupled are given, and none that lies nearly as close to the defect's image in the next cell. The values are for one frozen structure, whose spin can be gathered on fewer atoms than ESR finds. A real centre that hops or tunnels between like distortions shows their average, and one on another of the host's sites may differ.", "approximate_point_group": "C1", "shells": [{"nucleus": "¹H", "count": 1, "role": "the defect's own", "place_Å": "1.35 0.24 -0.14", "from_the_nearest_atom_with_the_most_spin_Å": 2.98, "neighbours": "1 O at 0.97 Å, 2 Hf at 2.42 Å and 1 Y at 2.75 Å", "spin_on_each_atom": {"HSE06": -0.002, "DD-PBE0": -0.002, "r²SCAN": -0.001, "PBEsol": -0.001}, "isotropic_a_MHz": {"HSE06": -0.07, "DD-PBE0": -0.07, "r²SCAN": -0.12, "PBEsol": -0.15}, "axial_b_MHz": {"HSE06": 2.34, "DD-PBE0": 2.31, "r²SCAN": 2.16, "PBEsol": 1.86}, "principal_values_in_HSE06_MHz": [4.6, -3.37, -1.44], "axis_of_b_in_HSE06": "-0.33 0.39 0.86"}, {"nucleus": "⁸⁹Y", "count": 1, "role": "the defect's own", "place_Å": "-1.35 -0.24 0.14", "from_the_nearest_atom_with_the_most_spin_Å": 2.39, "neighbours": "8 O at 2.14 to 3.06 Å and 1 H at 2.75 Å", "spin_on_each_atom": {"HSE06": -0.001, "DD-PBE0": -0.001, "r²SCAN": -0.002, "PBEsol": -0.001}, "spin_in_its_sphere_in_HSE06": {"d": -0.002}, "isotropic_a_MHz": {"HSE06": 1.3, "DD-PBE0": 1.21, "r²SCAN": 1.27, "PBEsol": 0.97}, "axial_b_MHz": {"HSE06": -0.55, "DD-PBE0": -0.55, "r²SCAN": -0.55, "PBEsol": -0.53}, "principal_values_in_HSE06_MHz": [1.89, 1.81, 0.21], "axis_of_b_in_HSE06": "0.10 0.47 0.88"}, {"nucleus": "¹⁷O", "count": 1, "role": "the one with the most spin in HSE06", "place_Å": "-0.53 0.92 2.07", "neighbours": "2 Hf at 2.10 to 2.15 Å, 1 O at 2.36 Å and 1 Y at 2.39 Å", "spin_on_each_atom": {"HSE06": 0.64, "DD-PBE0": 0.619, "r²SCAN": 0.553, "PBEsol": 0.456}, "spin_in_its_sphere_in_HSE06": {"s": 0.011, "p": 0.532}, "isotropic_a_MHz": {"HSE06": -50.4, "DD-PBE0": -45.9, "r²SCAN": -76.0, "PBEsol": -25.1}, "core's_part_of_a_in_HSE06_MHz": 85.1, "axial_b_MHz": {"HSE06": -99.5, "DD-PBE0": -96.3, "r²SCAN": -86.5, "PBEsol": -69.2}, "principal_values_in_HSE06_MHz": [-249, 49.8, 48.4], "axis_of_b_in_HSE06": "0.84 0.50 -0.19", "quadrupole_coupling_eQVzz/h_MHz": {"HSE06": -10.9, "DD-PBE0": -10.5, "r²SCAN": -9.06, "PBEsol": -6.94}, "η_in_HSE06": 0.13}, {"nucleus": "¹⁷O", "count": 1, "place_Å": "1.77 1.44 1.95", "from_the_nearest_atom_with_the_most_spin_Å": 2.36, "neighbours": "3 Hf at 2.06 to 2.31 Å and 1 O at 2.36 Å", "spin_on_each_atom": {"HSE06": 0.294, "DD-PBE0": 0.302, "r²SCAN": 0.307, "PBEsol": 0.295}, "spin_in_its_sphere_in_HSE06": {"s": 0.007, "p": 0.255}, "isotropic_a_MHz": {"HSE06": -40.9, "DD-PBE0": -38.2, "r²SCAN": -52.6, "PBEsol": -24.4}, "core's_part_of_a_in_HSE06_MHz": 41.4, "axial_b_MHz": {"HSE06": -48.1, "DD-PBE0": -49.3, "r²SCAN": -49.5, "PBEsol": -45.6}, "principal_values_in_HSE06_MHz": [-137, 7.73, 6.78], "axis_of_b_in_HSE06": "0.99 -0.09 -0.13", "quadrupole_coupling_eQVzz/h_MHz": {"HSE06": -4.67, "DD-PBE0": -4.78, "r²SCAN": -4.62, "PBEsol": -4.19}, "η_in_HSE06": 0.44}, {"nucleus": "¹⁷O", "count": 1, "place_Å": "-3.20 1.41 1.93", "from_the_nearest_atom_with_the_most_spin_Å": 2.72, "neighbours": "3 Hf at 2.08 to 2.18 Å and 1 Y at 3.06 Å", "spin_on_each_atom": {"HSE06": 0.047, "DD-PBE0": 0.05, "r²SCAN": 0.069, "PBEsol": 0.083}, "spin_in_its_sphere_in_HSE06": {"s": 0.001, "p": 0.043}, "isotropic_a_MHz": {"HSE06": -7.79, "DD-PBE0": -7.43, "r²SCAN": -11.7, "PBEsol": -6.12}, "core's_part_of_a_in_HSE06_MHz": 7.0, "axial_b_MHz": {"HSE06": -8.35, "DD-PBE0": -8.81, "r²SCAN": -11.5, "PBEsol": -13.1}, "principal_values_in_HSE06_MHz": [-24.5, 0.7, 0.41], "axis_of_b_in_HSE06": "0.89 -0.44 -0.11", "quadrupole_coupling_eQVzz/h_MHz": {"HSE06": 0.78, "DD-PBE0": 0.75, "r²SCAN": 0.75, "PBEsol": 0.82}, "η_in_HSE06": 0.7}, {"nucleus": "¹⁷⁷Hf", "count": 1, "place_Å": "1.08 -0.31 2.77", "from_the_nearest_atom_with_the_most_spin_Å": 2.15, "neighbours": "7 O at 2.05 to 2.22 Å", "spin_on_each_atom": {"HSE06": -0.019, "DD-PBE0": -0.018, "r²SCAN": -0.016, "PBEsol": -0.011}, "spin_in_its_sphere_in_HSE06": {"s": -0.001, "p": -0.001, "d": -0.019}, "isotropic_a_MHz": {"HSE06": -21.5, "DD-PBE0": -20.7, "r²SCAN": -19.9, "PBEsol": -15.7}, "axial_b_MHz": {"HSE06": 0.72, "DD-PBE0": 0.68, "r²SCAN": 0.59, "PBEsol": 0.41}, "principal_values_in_HSE06_MHz": [-22.9, -21.6, -20.1]}, {"nucleus": "¹⁷⁷Hf", "count": 1, "place_Å": "-1.62 2.59 2.73", "from_the_nearest_atom_with_the_most_spin_Å": 2.1, "neighbours": "7 O at 2.09 to 2.25 Å", "spin_on_each_atom": {"HSE06": -0.01, "DD-PBE0": -0.01, "r²SCAN": -0.011, "PBEsol": -0.008}, "spin_in_its_sphere_in_HSE06": {"s": -0.001, "p": -0.001, "d": -0.01}, "isotropic_a_MHz": {"HSE06": -18.4, "DD-PBE0": -17.6, "r²SCAN": -17.6, "PBEsol": -13.7}, "axial_b_MHz": {"HSE06": -0.63, "DD-PBE0": -0.59, "r²SCAN": -0.54, "PBEsol": -0.38}, "principal_values_in_HSE06_MHz": [-19.7, -17.9, -17.6], "axis_of_b_in_HSE06": "-0.63 0.70 0.33"}, {"nucleus": "¹⁷⁷Hf", "count": 1, "place_Å": "3.67 2.49 2.73", "from_the_nearest_atom_with_the_most_spin_Å": 4.53, "neighbours": "7 O at 2.03 to 2.31 Å", "spin_on_each_atom": {"HSE06": 0.002, "DD-PBE0": 0.002, "r²SCAN": 0.001, "PBEsol": 0.001}, "spin_in_its_sphere_in_HSE06": {"p": 0.001, "d": -0.001}, "isotropic_a_MHz": {"HSE06": 1.93, "DD-PBE0": 1.76, "r²SCAN": 0.96, "PBEsol": 0.53}, "axial_b_MHz": {"HSE06": 2.31, "DD-PBE0": 2.37, "r²SCAN": 2.31, "PBEsol": 2.29}, "principal_values_in_HSE06_MHz": [6.55, -0.46, -0.29], "axis_of_b_in_HSE06": "0.79 0.43 0.44"}], "agreement_between_methods": {"about": "Each is against HSE06. The overlap is 1 − Σ|s − s′|/Σ(|s| + |s′|) over all atoms, and is 1 where their spins are the same. The counts and the mean are over the shells above that have a principal value of 5 MHz or more in HSE06, and the mean is of the changes' sizes, in the principal value whose axis lies nearest to that of HSE06's largest. DD-PBE0 has nearly HSE06's share of exact exchange in this host, so their agreement is little test.", "DD-PBE0": {"overlap_of_the_atoms'_spins": 0.98, "shells_with_the_same_sign_of_a": "6 of 6", "same_strongest_shell": true, "mean_change_in_the_largest_principal_value_percent": 3}, "r²SCAN": {"overlap_of_the_atoms'_spins": 0.92, "shells_with_the_same_sign_of_a": "6 of 6", "same_strongest_shell": true, "mean_change_in_the_largest_principal_value_percent": 13}, "PBEsol": {"overlap_of_the_atoms'_spins": 0.83, "shells_with_the_same_sign_of_a": "6 of 6", "same_strongest_shell": true, "mean_change_in_the_largest_principal_value_percent": 26}}, "host_crystal": {"space_group": "Pca2_1", "primitive_cell_Å": ["0.0000 5.0301 0.0000", "0.0000 0.0000 5.0588", "5.2461 0.0000 0.0000"], "supercell_matrix": [[-2, 1, -1], [1, -2, -1], [-1, -2, 1]], "nearest_image_Å": 12.4}, "run_times": ["a rough start in PBEsol or PBEsol+U, an HSE06 relaxation, and the couplings in HSE06 and then in the three other methods, in VASP (145 atoms): 5,974 s on 16 vCPUs (Intel Xeon)."]}